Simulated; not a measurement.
{"material": "Ni₃Sn₄ with Zn on 3 of 9 Ni sites and Bi on 2 of 12 Sn sites", "family": "alloyed compounds of solder joints and wire bonds", "design": {"compound": "Ni3Sn4", "pad_additive": "Zn", "pad_percent": 30, "solder_additive": "Bi", "solder_percent": 20}, "formula": "Ni6Zn3Sn10Bi2", "started_from": "a measured structure of the plain compound (Jeitschko and Jaberg, Acta Crystallographica B 38, 598, 1982; Crystallography Open Database 2106093)", "space_group_of_that_start": "C2/m", "method": "r²SCAN, at 0 K, with the cell and atoms relaxed and without spin–orbit coupling", "check_against_measurements": {"summary": "For plain compounds the change of volume passed its check against diffraction, where differences between two missed by 1.6 percentage points (root mean square, 106 crystals), or 2.1 for those of Fe and Co (19). So did an additive's effect on it in alloys without Fe or Co, missing by 0.8 in 10 series. The heat was compared with calorimetry on 52 crystals, and on 11 additions, whose effects it missed by 3.7 kJ for each mole of atoms, against a bar of 2.5, and the energy above rivals is unchecked.", "properties": {"change of volume": {"bar": "missed, with an error in an additive's effect of 1.01 percentage points in alloys with Fe or Co, the only ones that missed, against a bar of 1 and 1.7 for predicting no change", "least_change_taken_as_resolved": "2.2 percentage points"}, "heat of reaction": {"bar": "missed, with an error in a change of 11 kJ for each mole of atoms, against a bar of 8 and 27 for predicting no change", "least_change_taken_as_resolved": "11.1 kJ/mol of atoms"}}}, "warnings": "The compound is in the lowest of the ordered structures that were tried, which isn't always the one that is known, and it may form only when hot or under pressure. Most measured compounds of Cu, Ni, Fe and Co give out more heat than is calculated, so a positive heat needn't mean that one doesn't form. The rivals are the elements and a list of binary compounds, calculated in the same way, with no solid solutions or ternary compounds. Phonons aren't tested.", "volume_change_on_forming_from_the_solid_elements_percent": -9.32, "heat_of_formation_kJ_per_mole_of_atoms": -8.33, "energy_above_its_rivals_kJ_per_mole_of_atoms": 8.72, "rivals_lowest_mixture_by_shares_of_the_atoms": {"Sn": 0.13, "Bi": 0.095, "Ni2Zn11": 0.169, "Ni3Sn4": 0.606}, "largest_move_of_an_atom_on_relaxing_angstrom": 0.24, "largest_strain_of_the_cells_shape_percent": 1.5, "passes_the_test_of_stability": false, "test_of_stability": "On relaxing, no atom moves by over 0.6 Å and the cell's shape strains by at most 12%. The crystal also lies at most 5 kJ for each mole of atoms above its rivals, or, if the compound without additives already lies above its own rivals, at most 5 kJ more than that.", "volume_cubic_angstrom_per_atom": 19.679, "density_g_per_cm3": 8.652, "structure_before_relaxing": {"cell_angstrom": [[6.8173, 0.0, 0.0], [1.6757, 7.2549, 0.0], [2.5691, 1.8511, 8.3092]], "symbols": ["Ni", "Ni", "Ni", "Sn", "Sn", "Sn", "Sn", "Ni", "Ni", "Zn", "Sn", "Bi", "Sn", "Sn", "Ni", "Zn", "Zn", "Sn", "Sn", "Bi", "Sn"], "fractional_positions": [[0.0, 0.0, 0.0], [0.9901, 0.673, 0.8976], [0.34323, 0.99367, 0.43573], [0.63027, 0.55743, 0.09897], [0.70307, 0.10923, 0.23437], [0.971, 0.3426, 0.8002], [0.36233, 0.32407, 0.53313], [0.66667, 0.33333, 0.66667], [0.65677, 0.00633, 0.56427], [0.0099, 0.327, 0.1024], [0.29693, 0.89077, 0.76563], [0.36973, 0.44257, 0.90103], [0.63767, 0.67593, 0.46687], [0.029, 0.6574, 0.1998], [0.33333, 0.66667, 0.33333], [0.32343, 0.33967, 0.23093], [0.67657, 0.66033, 0.76907], [0.9636, 0.2241, 0.4323], [0.0364, 0.7759, 0.5677], [0.30433, 0.00927, 0.13353], [0.69567, 0.99073, 0.86647]]}, "structure_after_relaxing": {"cell_angstrom": [[6.8995, 0.0274, -0.0586], [1.7255, 7.2374, -0.0352], [2.5358, 1.8318, 8.2573]], "symbols": ["Ni", "Ni", "Ni", "Sn", "Sn", "Sn", "Sn", "Ni", "Ni", "Zn", "Sn", "Bi", "Sn", "Sn", "Ni", "Zn", "Zn", "Sn", "Sn", "Bi", "Sn"], "fractional_positions": [[-0.00424, 0.01539, 0.00019], [0.97913, 0.66235, 0.89909], [0.34369, 1.00924, 0.43577], [0.62291, 0.56574, 0.10282], [0.70382, 0.09096, 0.24961], [0.99005, 0.33428, 0.78344], [0.38476, 0.31732, 0.5483], [0.68155, 0.35171, 0.66183], [0.65462, -0.01053, 0.57219], [-0.00771, 0.32447, 0.10232], [0.27934, 0.90283, 0.76227], [0.37631, 0.454, 0.89733], [0.61871, 0.6764, 0.45406], [0.00634, 0.68595, 0.19708], [0.32116, 0.63847, 0.33538], [0.29779, 0.34358, 0.25493], [0.70104, 0.66499, 0.753], [0.94854, 0.20598, 0.44946], [0.05767, 0.78262, 0.55704], [0.3231, -0.02059, 0.12979], [0.72143, 1.00484, 0.8541]]}, "additives_sites": "One ordered arrangement, the lowest that the learned potential PET-MAD found on relaxing candidates. It also gave the starting volume.", "run_times": ["search of arrangements with the learned potential PET-MAD (21 atoms): 88 s on 16 vCPUs (AMD EPYC).", "r²SCAN relaxation of the cell, 2 runs (21 atoms): 1,752 to 3,257 s each on 16 vCPUs (Intel Xeon).", "r²SCAN bands in the DFT code (21 atoms): 193 s on 16 vCPUs (AMD EPYC)."]}